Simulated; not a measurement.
{"formula": "CmBS3", "space_group": "Pna2_1", "property": "refractive index and optical absorption", "method": {"name": "r²SCAN by independent particles, moved to HSE06's gap, without excitons, local fields, phonons or spin–orbit coupling", "program": "dft", "known_error": "We have no test on magnets, and in our tests on 54 other crystals with direct gaps over 1.2 eV, it missed the refractive index measured below the gap by 3% on average."}, "notes": ["In a magnet one shift for all transitions is crude, and those within an ion's own shell, which colour many such crystals, are missing. If p, d or f levels of Cm form a band edge, spin–orbit coupling mixes them, which can brighten a weak or forbidden transition, though not one that parity forbids. r²SCAN misplaces the f levels of Cm, so the transitions from or to them are unreliable.", "Spin–orbit coupling, which is left out, narrows the band gap by an estimated 0.07 eV, and may move the onsets by as much.", "The onsets share the error of HSE06's gap. We have no test on such magnets, and in our tests on four magnetic dioxides of actinides HSE06 missed the measured gap by 0.3 eV on average.", "Coordinates of k are in the reciprocal axes of the conventional cell.", "The remaining notes are on the crystal's structure and ground state.", "Nearly all the compounds of Cm from which the hull is built are copies of like elements' compounds, so a missing competing phase is likelier than usual.", "The gap in r²SCAN is typically 20 to 30% too narrow, by our tests.", "r²SCAN can choose the wrong magnetic order, or give one to a crystal that really has none."], "values": {"refractive_index_at_long_wavelengths": 2.5, "electronic_permittivity": 6.23, "refractive_index_at_589_nm": 2.63, "refractive_index_at_589_nm_by_polarisation": {"along a": 2.57, "along b": 2.67, "along c": 2.66}, "birefringence_at_long_wavelengths": 0.084, "birefringence_at_589_nm": 0.095, "abbe_number": 14, "onset_of_direct_absorption_at_1_per_μm_eV": 3.35, "onset_above_band_gap_eV": 0.09, "onset_of_direct_absorption_at_10_per_μm_eV": 3.6, "direct_absorption_at_589_nm_per_μm": 0, "efficiency_of_an_ideal_solar_cell_0.5_μm_thick_by_direct_absorption_percent": 1.9}, "structure": {"cell": {"a": 7.37, "b": 6.11, "c": 8.86}, "sites": [["Cm", "4a", 0.1181, 0.0595, 0], ["B", "4a", 0.1435, 0.5994, 0.1697], ["S", "4a", 0.0045, 0.3854, 0.5082], ["S", "4a", 0.174, 0.8299, 0.298], ["S", "4a", 0.207, 0.865, 0.6987]], "relaxed_in": "r²SCAN", "starting_structure": "a guess, made by putting other elements into another crystal's structure, with its cell estimated from like compounds, by learned potentials and a fit to DFT's volumes"}, "ground_state": {"method": "r²SCAN", "program": "dft", "energy_above_hull_meV_per_atom": 0, "magnetic_order": "antiferromagnetic"}, "notes_on_the_results": {"notes": ["Every transition is moved up by 0.84 eV, which makes the least direct gap 3.34 eV, as in HSE06. The band gap in HSE06 is 3.26 eV, and without phonons nothing is absorbed between the two.", "The transition across r²SCAN's least direct gap, at a point near k = (0.39, 0.36, 0.21), is weak: its Kane energy 2|p|²/m is 0.03 eV, as a mean over polarisations (0.01 along a, 0.04 along b and 0.03 along c). The first transition at that point whose mean Kane energy is 1 eV or more lies 2.03 eV higher.", "The polarisations' onsets lie close together: their spread, from where one reaches 1 per μm to where all do, is 0.01 eV.", "Up to 10 eV, the mean ε₂, smoothed by 0.1 eV, has a peak of 7.6 at 6.4 eV."]}, "run_times": {"this_property": ["HSE06 single point with band energies (20 atoms, 24 k-points, bands at 6 k-points, spin-polarised): 8.6 min on 16 vCPUs (Intel Xeon).", "r²SCAN single point with independent-particle optics, 2 runs (20 atoms, 96 k-points, spin-polarised): 2.4 min (1 k-point for the optics, 85 empty bands) and 28 min (125 empty bands, k·p interpolation between the k-points) on 16 vCPUs (Intel Xeon).", "Together these used 10 vCPU-hours."]}}